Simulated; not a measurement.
{"formula": "VRuPt2", "space_group": "P4/mmm", "property": "magnetic ordering temperature, exchange couplings and magnons", "method": {"name": "r²SCAN linear response, with a classical Monte Carlo", "program": "The DFT code and UppASD 6.0.2"}, "notes": ["The spins are turned slightly, with all the electrons free to relax, and the energy is mapped on E = −Σ J e·e over pairs of unit vectors, so a positive J favours parallel spins.", "The Curie–Weiss temperature is much rougher than an ordering temperature, and can have the wrong sign where couplings compete.", "A coupling's neighbours are the number of such pairs that an atom of its first site has, on average.", "The values leave out spin–orbit coupling.", "The remaining notes are on the crystal's structure and ground state.", "r²SCAN can give a metal moments that are too large, or that the real one lacks, and can choose the wrong order."], "caution": "Some of these results are doubtful; see the notes after them.", "structure": {"cell": {"a": 3.794, "c": 3.955}, "sites": [["V", "1a", 0, 0, 0], ["Ru", "1c", 0.5, 0.5, 0], ["Pt", "2e", 0, 0.5, 0.5]], "relaxed_in": "r²SCAN", "starting_structure": "a calculated one from the Alexandria database"}, "values": {"curie_temperature_K": 451, "mean_field_temperature_K": 567, "curie_weiss_temperature_K": 567, "model_keeps_the_order": true, "magnon_bandwidth_meV": 428, "mean_spins_by_hirshfeld_partitioning_μB": {"V": 1.1}, "chief_couplings": [{"pair": "V–V", "distance_Å": 3.79, "neighbours": 4, "J_meV": 8.6}, {"pair": "V–V", "distance_Å": 3.95, "neighbours": 2, "J_meV": -0.1}, {"pair": "V–V", "distance_Å": 5.37, "neighbours": 4, "J_meV": 20.8}, {"pair": "V–V", "distance_Å": 5.48, "neighbours": 8, "J_meV": 4.0}, {"pair": "V–V", "distance_Å": 7.59, "neighbours": 4, "J_meV": -1.3}, {"pair": "V–V", "distance_Å": 9.36, "neighbours": 16, "J_meV": -0.23}, {"pair": "V–V", "distance_Å": 10.73, "neighbours": 4, "J_meV": 1.4}]}, "ground_state": {"method": "r²SCAN", "program": "dft", "energy_above_hull_meV_per_atom": 28, "magnetic_order": "ferrimagnetic"}, "notes_on_the_results": {"notes": ["In this calculation it is a metal. The moment on Ru (0.57 μB) counts as induced, and not as a spin. Induced moments are by Hirshfeld's partitioning. The spins of V are given the atoms' own moments, by Hirshfeld's partitioning, since the DFT code's figure for the moment that turns with each is much smaller, or of the other sign. The magnons depend on that choice, and are rough.", "All of one atom's couplings add up to: V +147 meV. The model fades them out between 12 and 24 Å, and each sum is of the faded ones, though the chief couplings are given whole.", "In the model this order is stable against every small turn, so no spiral, canting or other order lies lower.", "Moments this small change their size as they turn, which the model leaves out, so the temperatures may be wrong by a factor of two or more.", "The magnons are from linear spin-wave theory without anisotropy, and the stiffness D of ħω = Dq² is 2280 meV Å², the geometric mean of three principal values that run from 530 to 4800. That is an exchange stiffness A of 6.0 pJ/m. The stiffness is for the crystal's own net moment, which is 0.34 times the sum of the model's spins. With the two so far apart, neither stiffness is given as a value. The higher magnons would be broadened by the electrons' spin flips. The model holds these small moments at a fixed size, so its magnons may be far off.", "The response is on a k-mesh of 1,458 points, with a smearing of 0.1 eV.", "A metal's distant couplings converge slowly. In our test on 142 metals of up to 16 atoms, by the force theorem, a k-mesh 1.5 times as fine, with the couplings faded out by 36 Å, changed the mean-field temperature by a median 1%. It changed those stiffnesses and magnon speeds that we would give as values by a median 3%, and one in ten by over 14%, and it reversed the order's stability against small turns in 9 of the metals."]}, "run_times": {"this_property": ["r²SCAN single point (4 atoms, 250 k-points, spin-polarised, light settings): 6 s on 4 vCPUs (AMD EPYC).", "r²SCAN single point with exchange couplings (4 atoms, 1,458 k-points, spin-polarised): 3.8 min on 4 vCPUs (Intel Xeon).", "UppASD, classical Heisenberg Monte Carlo temperature scan with the model's ground state and spin waves (1 spin and 498 couplings per cell, supercells of some thousands of spins): 8.0 min on 2 vCPUs (AMD EPYC).", "Together these used 31 vCPU-minutes."]}}